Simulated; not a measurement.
{"formula": "SrC2", "space_group": "C2/c", "property": "Seebeck coefficient against doping and temperature", "of": {"carriers": "holes"}, "method": {"name": "Boltzmann equation at a constant relaxation time, on r²SCAN's bands with spin–orbit coupling", "program": "The DFT code and BoltzTraP2 26.3.1"}, "notes": ["BoltzTraP2 interpolated the bands from 388 k-points that symmetry leaves distinct, and misses further points near the edges by about 1 meV.", "Each mass is that of one parabolic band with as many holes and the same conductivity or Seebeck coefficient.", "The values without an axis are for grains of all orientations side by side. In so low a symmetry the axes are the conductivity's principal ones, which are found anew at each doping and temperature.", "While one sign of carrier conducts, the coefficient depends on how the relaxation time changes with energy, and not on its length. The second set of values has scattering in proportion to the density of states, which in doped crystals missed measurements by more, nearly always falling short, and sometimes had the wrong sign.", "Doping only moves the Fermi level in the static crystal's bands, which is crude at 10²¹ per cm³. Phonon drag and polarons are left out, and whether the crystal can be so doped or so heated isn't calculated.", "The remaining notes are on the crystal's structure and ground state.", "The gap in r²SCAN is typically 20 to 30% too narrow, by our tests."], "caution": "Some of these results are doubtful; see the notes after them.", "values": {"net_doping_per_cm3": [1e+18, 1e+19, 1e+20, 1e+21], "seebeck_coefficient_microvolt_per_K": {"300 K": [747, 549, 352, 169], "600 K": [838, 640, 442, 248], "900 K": [876, 677, 479, 282]}, "seebeck_coefficient_with_scattering_by_density_of_states_microvolt_per_K": {"300 K": [682, 484, 288, 106], "600 K": [780, 582, 385, 194], "900 K": [846, 647, 450, 256]}, "seebeck_coefficient_by_axis_microvolt_per_K": {"best conducting": {"300 K": [734, 535, 338, 154], "600 K": [817, 619, 421, 267], "900 K": [890, 692, 493, 295]}, "second": {"300 K": [764, 566, 369, 188], "600 K": [858, 660, 462, 226], "900 K": [857, 659, 461, 264]}, "third": {"300 K": [755, 556, 359, 172], "600 K": [841, 643, 445, 250], "900 K": [880, 682, 484, 286]}}, "conductivity_over_relaxation_time_1e18_per_ohm_m_s": {"300 K": [0.0069, 0.068, 0.68, 6.2], "600 K": [0.0048, 0.048, 0.48, 4.5], "900 K": [0.0037, 0.037, 0.37, 3.6]}, "conductivity_over_relaxation_time_by_axis_1e18_per_ohm_m_s": {"best conducting": {"300 K": [0.011, 0.11, 1.0, 9.0], "600 K": [0.0064, 0.064, 0.64, 6.0], "900 K": [0.0052, 0.052, 0.52, 5.1]}, "second": {"300 K": [0.0075, 0.075, 0.75, 7.1], "600 K": [0.0062, 0.062, 0.62, 5.8], "900 K": [0.0045, 0.045, 0.45, 4.2]}, "third": {"300 K": [0.0025, 0.025, 0.25, 2.4], "600 K": [0.0019, 0.018, 0.18, 1.8], "900 K": [0.0015, 0.015, 0.15, 1.4]}}, "fermi_level_below_the_valence_band_top_eV": {"300 K": [-0.16, -0.1, -0.04, 0.03], "600 K": [-0.39, -0.27, -0.15, -0.03], "900 K": [-0.64, -0.46, -0.28, -0.1]}, "conductivity_mass_in_electron_masses": {"300 K": [4.1, 4.1, 4.2, 4.6], "600 K": [5.8, 5.9, 5.9, 6.2], "900 K": [7.6, 7.6, 7.6, 7.9]}, "seebeck_mass_in_electron_masses": {"300 K": [7.1, 7.1, 7.2, 7.3], "600 K": [7.2, 7.2, 7.2, 7.2], "900 K": [6.4, 6.4, 6.4, 6.3]}, "highest_power_factor_over_relaxation_time_1e10_W_per_m_K2_s": {"300 K": 18, "600 K": 28, "900 K": 28}, "doping_at_that_power_factor_per_cm3": {"300 K": 1e+21, "600 K": 1e+21, "900 K": 1e+21}, "seebeck_coefficient_at_that_power_factor_microvolt_per_K": {"300 K": 169, "600 K": 248, "900 K": 282}, "gap_of_these_bands_eV": 2.53}, "structure": {"cell": {"a": 7.04, "b": 4.457, "c": 7.718, "beta": 107.35}, "sites": [["Sr", "4e", 0, 0.1796, 0.25], ["C", "8f", 0.2221, 0.3543, 0.9439]], "relaxed_in": "r²SCAN", "starting_structure": "a calculated one from the Materials Project"}, "ground_state": {"method": "r²SCAN", "program": "dft", "energy_above_hull_meV_per_atom": 7, "magnetic_order": "none"}, "notes_on_the_results": {"notes": ["The bands have a gap of 2.53 eV, against a gap of 2.53 eV without spin–orbit coupling.", "Within 0.3 eV of their top, the valence bands have maxima at a point near k = (0, 0.42, 0) (2 valleys) and at the zone-boundary point k = (0.5, 0.5, 0) (2 valleys, 0.09 eV lower). Here k is in the reciprocal axes of the conventional cell. Valleys with a barrier of under 15 meV between them count as one.", "The highest power factor is sought among the dopings of 10¹⁷ to 10²¹ per cm³ that give the coefficient the carriers' own sign, and leave the Fermi level within 0.5 eV of the gap. At 300, 600 and 900 K it is still rising at one of those limits."], "on_the_method": {"known_error": "In our only tests with gaps over 1 eV in r²SCAN, on three oxides and TiCoSb, whose gaps reach 2.2 eV, it fell short of all 14 measured coefficients, typically by a third."}}, "run_times": {"this_property": ["r²SCAN+SOC single point with band energies, 3 runs (6 atoms, 72 k-points): from 9 s (bands at 95 k-points) to 15 s (bands at 246 k-points) on 16 vCPUs (AMD EPYC), summing to 33 s.", "BoltzTraP2, band interpolation and Boltzmann transport (6 atoms, 6 bands, 388 irreducible k-points): 8 s on 4 vCPUs (AMD EPYC).", "BoltzTraP2, band interpolation and search for valleys (6 atoms, 6 bands, 388 irreducible k-points): 6 s on 4 vCPUs (AMD EPYC).", "Together these used 9.7 vCPU-minutes."]}}